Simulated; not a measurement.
{"formula": "MnSn(BO3)2", "space_group": "R-3", "property": "band gap", "method": {"name": "HSE06, without phonons or spin–orbit coupling, but for the values that name the coupling", "program": "dft", "known_error": "We have no test on such salts of divalent manganese, and in our tests on ten ionic halides without moments, to which it gave 4 to 6 eV, HSE06 was 1.1 to 2.6 eV narrower than the measured band gap."}, "notes": ["Whether the gap is direct is judged in the zone of the magnetic cell, which is twice as large as the crystal's primitive cell and folds its bands.", "Excitations within a partly filled d shell can absorb light far below this gap.", "That is with the moments along c, and is only an estimate, since a magnet's band edges may be other states in the two methods.", "The remaining notes are on the crystal's structure and ground state.", "r²SCAN+U can choose the wrong magnetic order, or give one to a crystal that really has none."], "structure": {"cell": {"a": 4.783, "c": 15.339}, "sites": [["Mn", "3a", 0, 0, 0], ["Sn", "3b", 0, 0, 0.5], ["B", "6c", 0, 0, 0.2449], ["O", "18f", 0.0132, 0.2942, 0.2459]], "relaxed_in": "r²SCAN+U (U = 1.7 eV on Mn)", "starting_structure": "a measured one from the Crystallography Open Database"}, "values": {"band_gap_eV": 4.14, "gap_type": "direct", "least_direct_gap_eV": 4.14, "band_gap_with_spin_orbit_eV": 4.14, "sizes_of_the_largest_moments_within_atomic_spheres_μB": {"Mn": 4.34}}, "ground_state": {"method": "r²SCAN+U", "program": "dft", "energy_above_hull_meV_per_atom": 0, "band_gap_eV": 3.12, "band_gap_with_spin_orbit_eV": 3.13, "magnetic_order": "antiferromagnetic"}, "notes_on_the_results": {"notes": ["Spin–orbit coupling doesn't change the gap in r²SCAN+U on this structure, and so is taken not to change HSE06's."]}, "run_times": {"this_property": ["HSE06 single point with band energies (20 atoms, 36 k-points, bands at 3 k-points, spin-polarised): 1.9 min on 16 vCPUs (AMD EPYC)."]}}